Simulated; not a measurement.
{"formula": "Sc3HfZn4", "space_group": "P4/mmm", "property": "orbital make-up of the electronic states", "method": {"name": "r²SCAN, with Löwdin's projections of the states", "program": "our DFT code", "known_error": "In our tests on 61 crystals, our DFT code and VASP agreed within 0.05 eV on a centre and 1 point on a share nine times in ten, but another choice of orbitals often changes a share by 10 to 60% of itself, and typically moves a centre by 0.1 eV, or by 0.3 for an early metal's d and 0.7 for a metal's p."}, "notes": ["Our DFT code projects the states on free atoms' orbitals, made orthogonal by Löwdin's method, and our own script averages over energy, so counts and shares are approximate.", "A shell's centre is the mean energy of the middle 80% of its filled states, over all its element's atoms, and its marks are the means around their 10% and 90% points. Its count includes its share of the bonds, so a formally empty shell has one too.", "In our tests against measurement (in arXiv:1505.05245 and arXiv:2007.11150), r²SCAN put the d states of Zn and Cd 1.6 to 3.2 eV too high.", "Energies are from the Fermi level, and states are counted down to −17 eV. A shell may have gaps between its marks, so its centre is a mean and needn't be a level. Weight in a distant band can pull a mark far out, and the centre too.", "Densities of states are of both spins, and are converged to about 5%, except beside narrow peaks and in dips. Those at the Fermi level are averaged over about 0.1 eV, so beside a steep edge they take in its tail.", "The rest of the states lies in shells that aren't named, such as most elements' outer s, or in no orbital, as between the atoms. Most metals' empty p shells aren't projected on, so their neighbours' counts and shares take in part of that weight.", "The d shell of Sc is wide enough to take in part of the neighbours' states, so its weight in the filled states and at the Fermi level can be too high.", "These states are calculated without spin–orbit coupling, which would split Hf 5d."], "structure": {"cell": {"a": 3.305, "c": 13.361}, "sites": [["Sc", "1a", 0, 0, 0], ["Sc", "2g", 0, 0, 0.2517], ["Hf", "1b", 0, 0, 0.5], ["Zn", "2h", 0.5, 0.5, 0.1275], ["Zn", "2h", 0.5, 0.5, 0.3771]], "relaxed_in": "r²SCAN", "starting_structure": "a calculated one from the Alexandria database"}, "values": {"filled_shells": {"Sc 3d": {"electrons_per_atom": 2.2, "centre_eV": -1.6, "lower_mark_eV": -4.8, "upper_mark_eV": -0.2}, "Hf 5d": {"electrons_per_atom": 3.6, "centre_eV": -1.91, "lower_mark_eV": -5.3, "upper_mark_eV": -0.3}, "Zn 3d": {"electrons_per_atom": 9.9, "centre_eV": -7.28, "lower_mark_eV": -7.5, "upper_mark_eV": -7.1}}, "states_at_the_fermi_level_per_eV_per_atom": 0.79, "mean_states_per_eV_per_atom_in_ranges_from_the_fermi_level": {"−1.5 to 0 eV": 0.66, "−0.3 to 0 eV": 0.65, "0 to 0.3 eV": 0.79, "0 to 1.5 eV": 0.75}, "shares_at_the_fermi_level_percent": {"Sc 3d": 62, "Hf 5d": 20, "Zn 3d": 1, "the rest": 16}, "states_at_the_fermi_level_per_eV_per_atom_of_its_element": {"Sc 3d": 1.3, "Hf 5d": 1.26, "Zn 3d": 0.022}}, "ground_state": {"method": "r²SCAN", "program": "our DFT code", "energy_above_hull_meV_per_atom": 11, "magnetic_order": "none"}, "notes_on_the_results": {"notes": ["Within 1.5 eV of the Fermi level the density of states, per eV and atom and averaged over about 0.1 eV, is highest (1.13) at +1.35 eV. Within 1.5 eV of the Fermi level it is lowest (0.28) at +0.65 eV."]}, "run_times": {"this_property": ["Our DFT code, r²SCAN single point with density of states (8 atoms, 363 k-points, 2,000-point k-mesh for the density of states): 14 s on 16 vCPUs (AMD EPYC)."]}}